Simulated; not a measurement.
{"formula": "CaMn4S8", "space_group": "R-3m", "property": "magnetic ground state among collinear orders", "method": {"name": "r²SCAN", "program": "dft", "known_error": "On metals of V to Ni other than oxides and halides in our tests, it told rightly whether a magnet has a net moment or is an antiferromagnet in 82 of 96, made strong magnets' net moments 14% too large on average, and gave moments to 13 of 22 that have no magnetic order. Its competing phases and elements may have used any of our builds. Put on one zero, their energies agreed within 0.13 meV per atom in nine of ten, but about one magnetic run in fifty ended in another state."}, "notes": ["The moments are spins alone, and a site's is that within a sphere whose radius is about 0.4 of its atom's shortest bond.", "A label such as Mn1 counts that element's sites, in the structure's order.", "The polarisation is averaged over about 0.1 eV.", "Moments that are too large can reverse the polarisation's sign, as they do in iron.", "In our tests r²SCAN made most magnetic metals' net moments too large, a few by over half. A weak moment can be several times too large, and even a large one may not be real.", "Without a U, r²SCAN can turn an insulating sulfide or selenide with moments into a metal, as r²SCAN did GaV₄S₈ in our tests, though most such metals had no gap in HSE06 either."], "caution": "Some of these results are doubtful; see the notes after them.", "values": {"magnetic_order": "ferrimagnetic", "kind_of_order_is_decided_in_this_method": false, "net_moment_μB_per_formula_unit": 4.53, "magnetisation_T": 0.19, "site_moments_μB": {"Mn1": -3.98, "Mn2": 3.07, "S1": -0.12, "S2": -0.09}, "spin_polarisation_at_fermi_level_percent": 11, "list_of_orders": [{"order": "the ground state's order (spins opposed in all of the Mn1–Mn2 pairs at 3.48 Å and all at 7.00 Å)", "energy_meV_per_magnetic_atom": -28}, {"order": "spins opposed in all of the Mn1–Mn2 pairs at 3.48 Å and none at 7.00 Å", "energy_meV_per_magnetic_atom": -26}, {"order": "spins opposed in 2/3 of the Mn1–Mn2 pairs at 3.48 Å and 2/3 at 7.00 Å", "energy_meV_per_magnetic_atom": -4.6}, {"order": "parallel spins", "energy_meV_per_magnetic_atom": 0}]}, "structure": {"cell": {"a": 6.926, "c": 20.029}, "sites": [["Ca", "3a", 0, 0, 0], ["Mn", "3b", 0, 0, 0.5], ["Mn", "9d", 0.5, 0, 0.5], ["S", "6c", 0, 0, 0.231], ["S", "18h", 0.1611, 0.8389, 0.1009]], "relaxed_in": "r²SCAN", "starting_structure": "a calculated one from the Materials Project"}, "ground_state": {"method": "r²SCAN", "program": "dft", "energy_above_hull_meV_per_atom": 43}, "notes_on_the_results": {"notes": ["By their coarse meshes of k-points, the list's energies can be several meV off.", "Learned potentials relaxed some other structures of this formula and put them higher, and DFT didn't calculate them, so one may still be lower.", "The magnetic order is undecided, since the lowest states are too close to rank with confidence. One of them has opposed spins and no net moment, and the values are for another. Spins are opposed in all of the Mn1–Mn2 pairs at 3.46 Å and in none of the Mn2–Mn2 pairs at 3.46 Å.", "This is the lowest state found from eight collinear starts. The list's distances and energies, per Mn, are from rougher runs with fewer k-points, on the structure relaxed from parallel spins. With the two compared states relaxed and with the full k-points, this state lies 31 meV per Mn below parallel spins. The list leaves out further states, from +4.8 up.", "The Mn ions lie on a symmetry axis and, by a rough count from the net moment, may have their d level partly filled, and no run started from a Jahn–Teller distortion that alternates from ion to ion. So r²SCAN could have missed a gap that needs such a distortion, or an order of the orbitals or charges."]}}